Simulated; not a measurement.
{"formula": "C11H12F2N4O3", "space_group": "P2_1", "property": "relaxed structure and formation energy", "method": {"name": "r²SCAN+rVV10", "program": "dft", "known_error": "On molecular and organic crystals with hydrogen in our tests, none with a Hubbard U, it put 14 formation energies 0.1 eV per atom below their measured enthalpies, and made volumes 5% too small, on average. Its competing phases and elements may have used any of our builds. Put on one zero, their energies agreed within 0.13 meV per atom in nine of ten, but about one magnetic run in fifty ended in another state."}, "notes": ["The hull is built from a list of measured and predicted phases of these elements, in the same method. Most of those were relaxed by a learned potential and then loosely by DFT, which in a few left the potential's cell as it was.", "The formation energy leaves out zero-point energy, which matters with so much hydrogen, and in our tests those of compounds rich in N–H bonds lay 0.06 to 0.19 eV per atom below their measured enthalpies.", "The cohesive energy is relative to free atoms, and not to free molecules.", "An organic compound can lie far above the hull and still keep, since its bonds change only over high barriers.", "The groups are judged by their atoms' distances, and leave out bonds to metals.", "A label such as C1 counts that element's sites, in the structure's order.", "The formation energy is relative to graphite, H₂ molecules, O₂ molecules, N₂ molecules and F₂ molecules.", "Our list of phases has no other structure of this formula, so none was compared.", "In a crystal of molecules, the gap in r²SCAN+rVV10 was typically 35 to 45% narrower than by G₀W₀ in our tests."], "structure": {"cell": {"a": 5.542, "b": 9.627, "c": 10.852, "beta": 98.56}, "sites": [["C", "2a", 0.0156, 0, 0.2112], ["C", "2a", 0.0569, 0.497, 0.1826], ["C", "2a", 0.0391, 0.9523, 0.4318], ["C", "2a", 0.1119, 0.4212, 0.6927], ["C", "2a", 0.1006, 0.9244, 0.0052], ["C", "2a", 0.1401, 0.0958, 0.4086], ["C", "2a", 0.2642, 0.8402, 0.8281], ["C", "2a", 0.2709, 0.839, 0.9582], ["C", "2a", 0.3292, 0.8224, 0.169], ["C", "2a", 0.3691, 0.1286, 0.4973], ["C", "2a", 0.4109, 0.7764, 0.0637], ["H", "2a", -0.0005, 0.4349, 0.3872], ["H", "2a", -0.0015, 0.1744, 0.4155], ["H", "2a", 0.1151, 0.5617, 0.8513], ["H", "2a", 0.1869, 0.5594, 0.2438], ["H", "2a", 0.1903, 0.8774, 0.4482], ["H", "2a", 0.2981, 0.4601, 0.6953], ["H", "2a", 0.3275, 0.1149, 0.5925], ["H", "2a", 0.3282, 0.3313, 0.4815], ["H", "2a", 0.4276, 0.7769, 0.6783], ["H", "2a", 0.3863, 0.7969, 0.2656], ["H", "2a", 0.4459, 0.2117, 0.1802], ["H", "2a", 0.5125, 0.0552, 0.4832], ["O", "2a", 0.1041, 0.4489, 0.4718], ["O", "2a", 0.1914, 0.0885, 0.2829], ["O", "2a", 0.463, 0.264, 0.4818], ["N", "2a", 0.067, 0.5043, 0.0621], ["N", "2a", 0.0968, 0.9212, 0.7597], ["N", "2a", 0.1364, 0.9138, 0.1322], ["N", "2a", 0.4126, 0.7618, 0.7699], ["F", "2a", 0.1277, 0.2796, 0.7166], ["F", "2a", 0.411, 0.1842, 0.9418]], "relaxed_in": "r²SCAN+rVV10", "before_relaxation": {"source": "a measured one from the Crystallography Open Database", "space_group": "P2_1", "cell": {"a": 5.736, "b": 9.837, "c": 10.943, "beta": 97.86}, "sites": [["C", "2a", 0.0435, 0, 0.2166], ["C", "2a", 0.0451, 0.496, 0.1754], ["C", "2a", 0.054, 0.9508, 0.4343], ["C", "2a", 0.0845, 0.4208, 0.6906], ["C", "2a", 0.1171, 0.9267, 0.0086], ["C", "2a", 0.1543, 0.0914, 0.413], ["C", "2a", 0.2613, 0.8426, 0.8292], ["C", "2a", 0.2753, 0.8423, 0.959], ["C", "2a", 0.3439, 0.8256, 0.1674], ["C", "2a", 0.3694, 0.1272, 0.5029], ["C", "2a", 0.4142, 0.7803, 0.0617], ["H", "2a", 0.014, 0.436, 0.4056], ["H", "2a", 0.0325, 0.1609, 0.4149], ["H", "2a", 0.0688, 0.5603, 0.8324], ["H", "2a", 0.1572, 0.5478, 0.2243], ["H", "2a", 0.182, 0.8849, 0.4528], ["H", "2a", 0.2442, 0.4572, 0.6929], ["H", "2a", 0.331, 0.1194, 0.5862], ["H", "2a", 0.348, 0.316, 0.474], ["H", "2a", 0.3873, 0.7662, 0.6896], ["H", "2a", 0.4066, 0.8005, 0.2471], ["H", "2a", 0.4922, 0.2142, 0.1903], ["H", "2a", 0.4929, 0.062, 0.4941], ["O", "2a", 0.0947, 0.4475, 0.4727], ["O", "2a", 0.2188, 0.0807, 0.2905], ["O", "2a", 0.4562, 0.2606, 0.486], ["N", "2a", 0.0472, 0.5056, 0.0545], ["N", "2a", 0.0981, 0.9211, 0.7636], ["N", "2a", 0.1595, 0.9173, 0.135], ["N", "2a", 0.4026, 0.7649, 0.7689], ["F", "2a", 0.0979, 0.2834, 0.7157], ["F", "2a", 0.4132, 0.1896, 0.9476]]}}, "values": {"formation_energy_eV_per_atom": -0.355, "energy_above_hull_meV_per_atom": 290, "cohesive_energy_eV_per_atom": 4.8, "band_gap_eV": 3.53, "gap_is_direct": false, "least_direct_gap_eV": 3.58, "density_g_per_cm3": 1.66, "volume_Å3_per_atom": 8.95, "magnetic_order": "none", "covalent_groups_of_non_metals_per_formula_unit": {"C11H12F2N4O3": 1}, "dimensions_of_bonding": 0, "is_polar": true, "nearest_neighbours_Å": {"H–O": 0.99, "H–N": 1.01, "C–H": 1.08, "C–N": 1.32, "C–F": 1.34, "C–C": 1.36, "C–O": 1.4}, "neighbours": {"C1": "1 H at 1.09 Å, 1 N at 1.43 Å, 1 O at 1.43 Å and 1 C at 1.54 Å", "C2": "1 H at 1.09 Å and 2 N at 1.32 and 1.35 Å (N–C–N 128°)", "C3 and C6": "1 H at 1.10 Å, 1 O at 1.40 to 1.44 Å and 2 C at 1.51 to 1.53 Å", "C4": "1 H at 1.09 Å, 1 F at 1.39 Å and 2 C at 1.51 and 1.54 Å", "C5 and C7": "2 N at 1.34 to 1.37 Å and 1 C at 1.40 to 1.41 Å", "C8": "3 C (1 at 1.40, 1 at 1.41 and 1 at 1.42 Å)", "C9": "1 H at 1.08 Å, 1 C at 1.36 Å and 1 N at 1.40 Å (C–C–N 108°)", "C10": "2 H at 1.09 and 1.10 Å (108° apart), 1 O at 1.42 Å and 1 C at 1.51 Å (O–C–C 114°)", "C11": "1 F at 1.34 Å and 2 C at 1.36 and 1.42 Å", "H1": "1 O at 1.02 Å, facing 1 N at 1.61 Å (O–H···N 164°)", "H2, H3, H4, H5, H6, H7, H10 and H12": "1 C at 1.08 to 1.10 Å", "H8": "1 O at 0.99 Å, facing 1 O at 1.67 Å (O–H···O 176°)", "H9": "1 N at 1.02 Å, facing 1 O at 1.93 Å (N–H···O 162°)", "H11": "1 N at 1.01 Å, facing 1 O at 2.26 Å (N–H···O 119°)", "O1 and O3": "1 H at 0.99 to 1.02 Å and 1 C at 1.40 to 1.42 Å", "O2": "2 C at 1.43 and 1.44 Å (109° apart)", "N1 and N2": "2 C at 1.32 to 1.35 Å (112 to 119° apart)", "N3": "3 C (1 at 1.37, 1 at 1.40 and 1 at 1.43 Å)", "N4": "2 H at 1.01 and 1.02 Å (115° apart) and 1 C at 1.34 Å", "F1 and F2": "1 C at 1.34 to 1.39 Å"}, "lowest_mixture_of_other_formulas": [{"formula": "NH4F", "space_group": "P-43m", "share_of_atoms": 0.375, "formation_energy_eV_per_atom": -0.962, "structure_is_from": "our own calculations"}, {"formula": "C", "share_of_atoms": 0.281}, {"formula": "C3H3O3N3", "space_group": "C2/c", "share_of_atoms": 0.188, "formation_energy_eV_per_atom": -0.711, "structure_is_from": "the Materials Project"}, {"formula": "NH4HCO3", "space_group": "Pccn", "share_of_atoms": 0.156, "formation_energy_eV_per_atom": -0.965, "structure_is_from": "the Materials Project"}], "energy_above_that_mixture_meV_per_atom": 290}, "measured": ["Measured at an unlisted temperature: a = 5.736 Å, b = 9.837 Å, c = 10.943 Å and β = 97.86° (Seela et al., Acta Crystallographica C, 2006; COD 2015260). The relaxed volume is 6.4% smaller. In the measured cell, the relaxed fractional coordinates put every atom but H within 0.19 Å of its measured place, and every H within 0.32 Å. A measured place of H is often rough, above all where it was found with X-rays, which hardly see H and put it too near the atom that it is bonded to."], "notes_on_the_results": {"notes": ["DFT reaches this structure both by itself and after a learned potential has taken the relaxation's first steps. No distortion of lower symmetry was looked for, except any that an order of spins or orbitals brings, so the crystal may be unstable against one.", "Its volume ends 6% smaller than in the measured structure from which it began. The calculation leaves out thermal and zero-point expansion.", "The strongest bonds, judged by their lengths, form separate C₁₁H₁₂O₃N₄F₂ groups, and the shortest contact between those is H–N at 1.61 Å. Between atoms other than H it is O–N at 2.61 Å.", "The NH₄F in the mixture lies 11 meV per atom below a measured form, which is in space group P6_3mc (COD 2107259).", "No moments survive from a start with parallel spins.", "The band gap is indirect, from the zone-boundary point k = (0, 0, 0.5) to the zone-boundary point k = (0.5, 0, 0). The least direct gap lies at the zone-boundary point k = (0, 0, 0.5). Here k is in the reciprocal axes of the conventional cell."]}, "run_times": {"relaxation_and_ground_state": ["The learned potential PET-MAD, first guess at the structure, which DFT may not use (64 atoms): 40 s on 4 vCPUs (AMD EPYC).", "r²SCAN+rVV10 single point, 2 runs (64 atoms, 16 k-points, spin-polarised): 23 to 28 s each on 16 vCPUs (Intel Xeon).", "r²SCAN+rVV10 relaxation, 3 runs (64 atoms): from 45 s (16 k-points, 14 steps) to 55 s (12 k-points, 13 steps) on 16 vCPUs (Intel Xeon), summing to 2.5 min.", "r²SCAN+rVV10 single point with band energies, 2 runs (64 atoms, 16 k-points): 13 s (bands at 16 k-points) and 55 s (bands at 55 k-points) on 16 vCPUs.", "Together these used 74 vCPU-minutes."]}}